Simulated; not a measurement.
{"material": "amorphous Ga₁₉Ge₁₄Te₆₇", "nominal_atomic_percent": {"Ga": 19.0, "Ge": 14.0, "Te": 67.0}, "how_its_cells_were_made": "A learned potential (a NEP) cooled 6 melts of about 100 atoms (starting temperature 1200 K) at 0.7 K/ps, under 0.3 GPa, and another, PET-MAD, annealed them. VASP, in r²SCAN+rVV10 without spin, then relaxed each glass's atoms and volume at 0 K. The melts were cooled under a load, which was chosen to bring six trial glasses near their measured densities. So fast a quench leaves more disorder than a real glass has, and the composition may really crystallise or unmix.", "cell": "Number 4 of 6. One cell's values scatter about the glass's.", "atoms_in_the_cell": {"Ga": 20, "Ge": 14, "Te": 69}, "structure": {"method": "A learned potential's quench, last relaxed in r²SCAN+rVV10 by our DFT code.", "cubic_cell_side_angstrom": 15.24, "positions_angstrom": {"Ga": [[10.38, 3.71, 2.04], [3.1, 7.3, 9.5], [8.1, 14.68, 5.27], [5.26, 6.4, 4.91], [9.82, 8.12, 2.15], [11.48, 0.71, 2.15], [1.36, 13.04, 10.59], [4.75, 14.77, 10.94], [0.99, 11.93, 14.07], [0.32, 14.89, 1.67], [3.83, 15.08, 4.83], [9.57, 7.28, 10.74], [13.7, 8.5, 8.4], [12.7, 14.13, 14.18], [5.86, 2.82, 6.14], [8.93, 10.32, 12.77], [0.59, 0.43, 5.84], [2.64, 3.43, 5.41], [6.74, 11.21, 10.07], [12.01, 1.31, 7.68]], "Ge": [[0.05, 5.86, 10.91], [14.56, 12.31, 7.04], [14.07, 3.86, 1.51], [5.96, 8.21, 1.99], [3.95, 6.01, 12.51], [11.84, 7.78, 5.16], [12.92, 7.16, 1.46], [0.78, 5.21, 0.62], [11.66, 3.47, 10.73], [2.95, 10.86, 1.87], [7.09, 7.9, 10.58], [5.68, 2.69, 12.46], [12.22, 10.24, 5.47], [13.29, 2.82, 14.51]], "Te": [[10.8, 2.08, 15.18], [5.6, 9.08, 4.49], [13.06, 13.88, 1.66], [6.33, 1.57, 10.29], [13.93, 8.18, 10.92], [5.36, 1.09, 14.5], [6.65, 9.16, 8.25], [9.22, 11.96, 14.8], [6.24, 9.75, 12.29], [2.56, 11.33, 12.12], [6.68, 5.23, 6.72], [13.68, 11.81, 13.22], [1.96, 7.64, 11.97], [3.16, 3.62, 11.92], [2.23, 0.23, 10.94], [10.37, 2.25, 5.85], [11.87, 6.77, 7.56], [0.48, 8.31, 6.8], [7.93, 9.29, 0.83], [4.17, 13.05, 1.14], [1.18, 5.99, 8.26], [0.52, 10.69, 1.08], [1.75, 12.34, 7.99], [3.0, 10.09, 4.39], [5.22, 12.99, 9.06], [10.28, 8.13, 13.03], [14.63, 7.11, 14.69], [10.22, 14.1, 13.37], [5.95, 14.04, 13.13], [13.76, 6.51, 3.85], [9.35, 11.48, 10.38], [12.53, 10.96, 8.12], [1.84, 14.29, 14.87], [10.25, 1.37, 11.34], [12.24, 2.76, 3.7], [13.45, 14.66, 6.23], [9.41, 7.2, 4.52], [6.54, 12.05, 2.66], [14.66, 10.95, 4.78], [10.6, 5.96, 0.72], [2.54, 6.64, 2.0], [7.61, 1.18, 7.11], [9.6, 12.99, 6.57], [2.86, 0.11, 7.39], [0.86, 2.2, 2.01], [8.88, 0.07, 2.73], [7.34, 4.7, 13.01], [5.36, 5.69, 14.68], [4.03, 8.96, 0.38], [4.47, 2.23, 3.87], [0.15, 2.93, 5.6], [14.21, 0.77, 13.21], [13.51, 3.01, 8.97], [3.7, 2.84, 7.75], [2.64, 5.98, 4.84], [8.05, 2.77, 2.74], [5.78, 13.27, 5.06], [9.49, 4.82, 9.95], [10.72, 14.89, 9.22], [1.87, 3.11, 14.58], [10.05, 9.04, 8.77], [11.96, 9.57, 1.66], [3.84, 9.37, 8.15], [5.31, 5.96, 10.25], [6.49, 5.77, 2.66], [1.53, 14.02, 3.95], [10.29, 11.54, 4.28], [13.95, 13.07, 10.78], [12.7, 4.75, 12.76]]}}, "density": {"method": "The volume that VASP's r²SCAN+rVV10 gave after the learned potential's quench.", "known_error": "It was about 4% under the measured density in 32 chalcogenide glasses and films.", "g_per_cm3": 5.26}, "thermal_conductivity": {"method": "Calculated by the harmonic theory of Allen and Feldman, in r²SCAN+rVV10 without spin, by our plane-wave PAW DFT code. That relaxed the cell's atoms again at its volume, to 0.003 eV/Å, and found its force constants by perturbation theory, at 420 eV and Γ. They were interpolated to 4×4×4 wavevectors. The long-ranged forces of the Born charges are left out in this cell, where the filled and empty levels at that k-point, which may be a defect's, lie within 0.5 eV, and the levels there are smeared by 0.05 eV. A mode's diffusivity sums its couplings to the others by the heat flux, and we gave that sum's delta function a Gaussian's standard deviation of 0.3 meV, which is four spacings of the lower half of the modes. The modes have Bose–Einstein statistics, and the structure is frozen at every temperature. Anharmonicity, the long free paths of sound waves, any electrons' heat and a film's interfaces are left out.", "known_error": "It usually reads low, and it failed its check on changes. For about 35 chalcogenide glasses and films at room temperature, it gave a median of about 0.75 of the measured value, and 0.6 to 1.15 for eight in ten. Most bulk selenides read about 0.7, as did Ge₂Sb₂Te₅, the best-measured film, while one laboratory's films and two Te-rich glasses mostly read high. It followed the changes among bulk Ge–Ga–Se glasses, but among like tellurides it did worse than assuming none. Other temperatures are unchecked, and many such glasses soften or crystallise below 600 K.", "at_300_k_w_per_m_k": 0.119, "along_x_y_and_z_at_300_k_w_per_m_k": [0.122, 0.128, 0.108], "by_temperature_w_per_m_k": {"100 K": 0.113, "150 K": 0.117, "200 K": 0.118, "250 K": 0.119, "300 K": 0.119, "400 K": 0.12, "500 K": 0.12, "600 K": 0.12}}, "run_times": ["r²SCAN+rVV10 relaxation, perturbation theory and Allen–Feldman sums in our DFT code (103 atoms): 5,146 s on 16 vCPUs (AMD EPYC)."]}